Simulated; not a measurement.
{"material": "amorphous W₆₈Mo₃₂", "family": "amorphous metals", "design": {"base": "W", "second": "Mo", "second_percent": 32, "third": null, "third_percent": 0, "fourth": null, "fourth_percent": 0}, "nominal_atomic_percent": {"Mo": 32.0, "W": 68.0}, "method": "One cell of this glass, which learned potentials quenched from the melt and DFT then relaxed. One cell's values scatter about the glass's. So fast a quench leaves more disorder than a real glass has, and the composition may really crystallise or unmix. VASP then calculated the cells in r²SCAN at one k-point, without spin. A cell counts as relaxed if no force is over 0.15 eV/Å. For the moduli, our DFT code relaxed the atoms of this cell further, to a tolerance of 0.01 eV/Å, in r²SCAN at one k-point, at VASP's volume and with spin treated as in VASP. No atom moved by more than 0.12 Å. Our DFT code then relaxed the atoms again under each of six strains, at ±1%. A cell gives no moduli if an atom then moves by over 0.15 Å. One k-point is coarse for a metal, so a finer mesh could move the moduli either way. The moduli are Voigt's averages, an upper bound. Neighbours are counted within the mean of their solid-angle shells, and their means are over the atoms. The mean bond length averages each kind of bond's median. The formation energy is from the elements' crystals and molecules, whose runs had their own cutoff and k-meshes, with no correction.", "check_against_measurements": {"summary": "Against measurements on amorphous metals, this method's mean error, and its root-mean-square error in a change, were: density 3% high and 9% (31 cases); Young's modulus 9% low and 17% (58 cases, and 2 with no value). Over amorphous materials of all sorts, they were 1% high and 2% for 50 bond lengths, and 1% high and 13% for 53 coordination numbers. No formation energy or thermal conductivity was compared. Magnetisations were compared almost only for alloys rich in Fe, Co and Ni. The spins start parallel, so a dilute alloy can keep a moment here and really be no ferromagnet, as Co₄₅Y₅₅ did, with 0.12 T. Moduli for which DFT relaxed the atoms under strain, as here, weren't compared with measurements. In those that were, a learned potential proposed how the atoms shift, which relaxes them less fully, and so gives stiffer values. So this record's method is probably further below measured moduli, on average, than that comparison shows.", "properties": {"density": {"bar": "missed, with an error in a change of 9%, against a bar of 5.5% and 80% for predicting no change", "least_change_taken_as_resolved": "10%"}, "Young's modulus": {"bar": "unchecked", "least_change_taken_as_resolved": "22%"}}}, "atoms_in_the_cell": {"Mo": 32, "W": 68}, "density_g_per_cm3": 15.79, "youngs_modulus_gpa": 178.604, "mean_coordination": 12.88, "mean_bond_length_angstrom": 2.888, "formation_energy_ev_per_atom": 0.398, "bulk_modulus_gpa": 267.174, "shear_modulus_gpa": 64.311, "failures": [], "structure_from_the_learned_potential": {"cubic_cell_side_angstrom": 11.777, "positions_angstrom": {"Mo": [[8.771, 2.985, 0.695], [2.975, 2.947, 4.75], [10.33, 6.083, 3.674], [10.241, 7.914, 0.914], [6.76, 4.849, 0.664], [8.855, 1.871, 3.124], [6.289, 10.911, 0.113], [4.678, 9.577, 7.826], [9.683, 3.27, 7.429], [9.616, 2.026, 9.98], [4.279, 6.114, 0.264], [5.977, 5.629, 10.079], [9.939, 6.405, 8.269], [1.63, 8.129, 11.586], [6.077, 9.191, 2.713], [5.713, 8.214, 5.416], [0.176, 10.849, 7.76], [9.104, 7.969, 5.857], [8.743, 5.53, 5.828], [4.936, 6.349, 7.596], [10.68, 8.695, 3.608], [9.991, 10.323, 5.88], [8.029, 0.654, 5.384], [8.588, 9.685, 1.87], [0.237, 1.564, 8.723], [6.826, 2.267, 10.673], [3.768, 5.944, 4.759], [1.724, 3.746, 1.711], [5.414, 6.691, 2.797], [11.188, 1.374, 0.765], [7.016, 7.734, 0.566], [10.091, 3.489, 4.848]], "W": [[1.712, 0.817, 6.176], [4.707, 2.562, 9.165], [4.347, 3.596, 11.711], [10.737, 3.697, 2.358], [7.204, 4.723, 8.018], [2.187, 5.164, 6.681], [3.716, 7.559, 9.814], [10.497, 11.397, 10.156], [3.437, 1.981, 2.078], [2.934, 7.653, 6.699], [7.988, 9.787, 4.383], [0.219, 4.216, 8.886], [4.667, 0.922, 6.561], [1.228, 7.545, 4.494], [11.335, 3.767, 11.499], [10.838, 1.006, 5.674], [4.248, 8.606, 0.953], [7.187, 1.852, 7.978], [1.291, 11.181, 10.702], [0.612, 1.826, 3.561], [4.676, 4.233, 2.755], [1.127, 6.731, 8.809], [8.005, 7.152, 3.224], [0.259, 6.112, 1.621], [6.315, 5.669, 5.282], [2.712, 6.565, 2.297], [3.529, 8.857, 3.826], [7.152, 10.422, 7.082], [2.88, 0.154, 8.68], [10.266, 11.482, 3.168], [9.209, 9.311, 8.43], [9.286, 5.568, 0.981], [3.314, 4.868, 9.205], [1.561, 9.391, 2.151], [1.983, 9.239, 8.772], [3.048, 0.102, 4.039], [6.244, 2.014, 1.433], [7.248, 3.133, 5.553], [7.153, 11.687, 2.793], [7.864, 11.507, 9.693], [8.776, 9.527, 11.14], [4.112, 0.925, 11.394], [11.258, 8.782, 9.948], [7.22, 7.526, 7.712], [6.25, 8.878, 9.852], [8.457, 6.975, 10.28], [5.53, 1.742, 4.015], [1.849, 5.398, 11.297], [4.79, 3.709, 6.586], [0.966, 4.8, 4.08], [3.768, 10.153, 10.726], [11.104, 6.236, 10.733], [8.893, 4.404, 10.062], [4.421, 11.194, 1.985], [2.706, 10.169, 6.205], [0.686, 10.577, 4.536], [9.467, 0.402, 7.763], [0.004, 8.391, 6.823], [1.992, 2.468, 10.763], [5.411, 10.838, 4.873], [11.202, 10.312, 0.785], [2.552, 2.712, 7.797], [0.492, 3.146, 6.262], [8.702, 0.361, 0.536], [1.564, 0.252, 1.508], [5.452, 11.738, 9.171], [7.715, 4.343, 3.144], [11.37, 5.737, 6.295]]}}, "structure_relaxed_by_dft": {"cubic_cell_side_angstrom": 11.787, "positions_angstrom": {"Mo": [[8.737, 3.011, 0.784], [3.044, 2.942, 4.809], [10.345, 6.055, 3.673], [10.262, 7.931, 0.819], [6.746, 4.871, 0.64], [8.811, 1.863, 3.214], [6.32, 10.987, 0.094], [4.692, 9.554, 7.796], [9.788, 3.397, 7.487], [9.658, 2.067, 10.029], [4.268, 6.151, 0.202], [5.989, 5.671, 10.063], [9.981, 6.446, 8.247], [1.61, 8.16, 11.536], [6.056, 9.165, 2.686], [5.635, 8.176, 5.396], [0.11, 10.871, 7.774], [9.198, 7.891, 5.828], [8.745, 5.486, 5.784], [4.918, 6.407, 7.573], [10.742, 8.635, 3.626], [9.966, 10.297, 5.876], [7.989, 0.501, 5.337], [8.606, 9.648, 1.901], [0.193, 1.523, 8.655], [6.798, 2.211, 10.774], [3.719, 5.919, 4.764], [1.679, 3.675, 1.563], [5.396, 6.696, 2.774], [11.152, 1.416, 0.864], [6.999, 7.736, 0.529], [10.188, 3.491, 4.819]], "W": [[1.638, 0.83, 6.209], [4.727, 2.482, 9.186], [4.352, 3.586, 11.705], [10.776, 3.715, 2.351], [7.241, 4.776, 8.007], [2.325, 5.133, 6.805], [3.694, 7.595, 9.783], [10.468, 11.439, 10.154], [3.411, 1.936, 2.08], [2.802, 7.69, 6.66], [7.95, 9.675, 4.392], [0.257, 4.174, 8.943], [4.661, 0.915, 6.571], [1.202, 7.455, 4.377], [11.299, 3.83, 11.522], [10.778, 1.012, 5.609], [4.099, 8.642, 1.013], [7.185, 1.935, 8.091], [1.297, 11.207, 10.658], [0.636, 1.758, 3.568], [4.539, 4.269, 2.65], [1.112, 6.709, 8.779], [7.978, 7.002, 3.166], [0.234, 6.202, 1.645], [6.265, 5.597, 5.285], [2.722, 6.546, 2.245], [3.512, 8.861, 3.861], [7.061, 10.486, 7.09], [2.867, 0.119, 8.642], [10.325, 11.517, 3.115], [9.166, 9.342, 8.423], [9.29, 5.622, 0.97], [3.38, 4.806, 9.292], [1.449, 9.332, 2.19], [1.947, 9.245, 8.768], [3.036, 0.163, 4.072], [6.192, 2.039, 1.508], [7.388, 3.044, 5.643], [7.139, 11.671, 2.816], [7.88, 11.532, 9.673], [8.737, 9.497, 11.135], [4.076, 0.9, 11.415], [11.267, 8.847, 9.914], [7.236, 7.549, 7.64], [6.178, 8.833, 9.83], [8.435, 6.967, 10.244], [5.537, 1.781, 4.104], [1.847, 5.459, 11.323], [4.892, 3.715, 6.624], [1.063, 4.706, 4.018], [3.769, 10.154, 10.737], [11.135, 6.295, 10.705], [8.901, 4.41, 10.069], [4.442, 11.232, 2.035], [2.687, 10.207, 6.175], [0.64, 10.585, 4.541], [9.413, 0.484, 7.709], [0.021, 8.435, 6.769], [2.001, 2.484, 10.765], [5.388, 10.821, 4.888], [11.224, 10.316, 0.716], [2.589, 2.712, 7.813], [0.527, 3.177, 6.273], [8.681, 0.342, 0.548], [1.536, 0.186, 1.468], [5.433, 11.711, 9.184], [7.528, 4.257, 3.171], [11.493, 5.752, 6.304]]}}, "run_times": ["tight r²SCAN relaxation in our DFT code, 5 runs (100 atoms): 33 to 172 s each on 16 vCPUs (AMD EPYC, Intel Xeon).", "r²SCAN relaxations in our DFT code at a strain of each sign, 17 runs (100 atoms): 62 to 158 s each on 16 vCPUs (AMD EPYC, Intel Xeon)."]}